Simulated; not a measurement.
{"formula": "SrZr(PO4)2", "space_group": "C2/m", "property": "lattice thermal conductivity", "of": {"temperature_K": 300}, "method": {"name": "harmonic phonons by finite displacements in r²SCAN", "program": "Our DFT code for the forces and phonopy 4.13 for the interpolation, with our own scripts for the force constants and sums", "known_error": "In our tests of r²SCAN, 11 of 136 crystals with a measured structure had an imaginary mode, and in 7 crystals whose lowest mode was at 20i to 73i cm⁻¹, VASP's lay within 9 cm⁻¹ of it."}, "notes": ["Wavevectors q are in the reciprocal axes of the conventional cell.", "The remaining notes are on the crystal's structure and ground state.", "The gap in r²SCAN is typically 20 to 30% too narrow, by our tests."], "caution": "Some of these results are doubtful; see the notes after them.", "structure": {"cell": {"a": 8.324, "b": 5.339, "c": 7.554, "beta": 92.3}, "sites": [["Sr", "2a", 0, 0, 0], ["Zr", "2c", 0, 0, 0.5], ["P", "4i", 0.3639, 0, 0.7294], ["O", "4i", 0.2366, 0, 0.5765], ["O", "4i", 0.2974, 0, 0.9116], ["O", "8j", 0.0303, 0.2633, 0.2958]], "relaxed_in": "r²SCAN", "starting_structure": "a calculated one from the Open Quantum Materials Database"}, "values": {"conductivity_W_per_m_K": null}, "ground_state": {"method": "r²SCAN", "program": "our DFT code", "energy_above_hull_meV_per_atom": 10, "magnetic_order": "none"}, "notes_on_the_results": {"notes": ["No conductivity was calculated, since the Boltzmann equation needs every phonon to be real.", "There are imaginary modes at 7 of the 10 wavevectors that were calculated. The lowest calculated mode is 59i cm⁻¹ at q = (1/2, 0, −1/2). It has 56% of its kinetic energy on Sr and 41% on O, and moves the atoms mostly along b. Sr moves furthest. So the crystal would distort at 0 K, unless zero-point motion prevents it. Heat can make such a structure stable, which harmonic phonons can't show.", "The remaining notes are on the crystal's structure and ground state.", "Another structure of this formula, one from the Materials Project in space group P-1, lies 6 meV per atom below the crystal."]}, "run_times": {"this_property": ["Our DFT code, r²SCAN single point, 101 runs: from 13 s (12 atoms, 64 k-points) to 50 s (24 atoms, 32 k-points) on 4 vCPUs (Intel Xeon), summing to 56 min.", "Our DFT code, r²SCAN single point, 41 runs (48 atoms, 16 k-points): 9 to 37 s each on 16 vCPUs, summing to 11 min.", "Our DFT code, r²SCAN DFPT permittivity and Born charges with their ground state (12 atoms, 48 k-points, further k-points of its own for the field's response): 6 s on 16 vCPUs (AMD EPYC).", "phonopy, phonon spectrum and thermal properties from given force constants (12 atoms): 4 s on 4 vCPUs (AMD EPYC).", "phonopy, phonon density of states from given force constants (12 atoms): 3 s on 4 vCPUs (AMD EPYC).", "Together these used 6.8 vCPU-hours."]}}